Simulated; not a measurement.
{"formula": "Ti8ON7", "space_group": "Fm-3m", "property": "dilute substitutional solute", "of": {"solute": "Si"}, "method": {"name": "r²SCAN supercell, relaxed in a fixed cell and corrected for its strain", "program": "dft", "known_error": "In pure non-magnetic metals, plain r²SCAN missed 22 measured heats of solution by 0.13 eV on average and up to 0.5, 32 changes of volume by 0.6 Å³ and up to 3.8, with transition metals' the worst, and 18 bindings with a vacancy by 0.07 eV and up to 0.2, and all three heats at saturation were 0.3 to 0.7 eV too high; no compound was checked."}, "notes": ["One atom of Si took the place of one of Ti or N or O in a supercell of 96 atoms that repeats every 10.4 Å, and the atoms were relaxed in the fixed cell. Each of five unlike sites was calculated.", "No site between the atoms was calculated. Each relaxation kept its starting symmetry, so a lower form with less would have been missed. Zero-point motion and the entropy of vibrations are left out.", "An element's sites are numbered in the order in which the structure lists them."], "structure": {"cell": {"a": 8.483}, "sites": [["Ti", "8c", 0.25, 0.25, 0.25], ["Ti", "24e", 0.2612, 0, 0], ["O", "4a", 0, 0, 0], ["N", "4b", 0.5, 0.5, 0.5], ["N", "24d", 0, 0.25, 0.25]], "relaxed_in": "r²SCAN", "starting_structure": "an ordered model of a disordered alloy, made by putting other elements into a structure from the Materials Project or the Crystallography Open Database and relaxing it with the learned potential PET-OMat"}, "values": {"replaces": "Ti", "site": ["Ti", "8c", 0.25, 0.25, 0.25], "heat_of_solution_from_its_element_eV": 2.89, "chemical_potential_of_the_replaced_atom_for_that_heat_from_its_element_eV": -1.0, "heat_of_solution_at_saturation_eV": 3.61, "change_of_volume_Å3_per_solute_atom": -3.3}, "ground_state": {"method": "r²SCAN", "program": "dft", "energy_above_hull_meV_per_atom": 2, "magnetic_order": "none"}, "notes_on_the_results": {"notes": ["Its heat of solution on Ti1 is 2.89 eV, counted from Si (space group Fd-3m). That is for the growth of the host that favours the solute most, with a chemical potential, counted from the element at 0 K, of −1.00 eV for Ti, in equilibrium with solid TiN from the Materials Project and solid Ti₂O₃ from the Materials Project. It would be 3.13 eV on Ti2, 3.91 eV on N2, 3.96 eV on O and 4.82 eV on N1, in the growth that favours each. So those differences aren't site preferences. In a growth in which the host is poorest in Ti, the Si prefers the site of Ti1 to that of N2 by 1.06 eV. In a growth in which the host is poorest in N, the Si prefers the site of Ti1 to that of N2 by 0.98 eV. In a growth in which the host is poorest in O, the Si prefers the site of Ti1 to that of N2 by 0.98 eV. At saturation the heat on Ti1 is 3.61 eV, with chemical potentials, counted from the elements at 0 K, of −0.72 eV for Si and −1.00 eV for Ti, in equilibrium with solid TiN from the Materials Project, solid Ti₂O₃ from the Materials Project and solid Ti₅Si₃O (structure by analogy). That heat depends on how stable solid Ti₅Si₃O really is, for which only a predicted structure was used. The higher that is, the less dissolves.", "Relaxing moves the nearest atoms: 6 N by 0.17 Å inwards on average. By the cell's stress and the host's bulk modulus, each atom of Si would shrink the crystal by 3.3 Å³, or 34% of a mean atom's volume. No moment was put on the solute."]}, "run_times": {"this_property": ["Choice of a supercell: 2 s on 16 vCPUs (AMD EPYC).", "r²SCAN single point, 3 runs (16 atoms, 1,080 k-points): 71 to 91 s each on 4 vCPUs (AMD EPYC), summing to 4.1 min.", "r²SCAN single point, 10 runs (96 atoms): from 71 s (3×3×3 k-mesh, spin-polarised) to 5.5 min (180 k-points) on 16 vCPUs (AMD EPYC), summing to 27 min.", "r²SCAN relaxation in a fixed cell, 10 runs (96 atoms, 3×3×3 k-mesh): from 55 s (5 steps) to 2.4 min (7 steps) on 16 vCPUs (AMD EPYC), summing to 14 min.", "Together these used 11 vCPU-hours.", "Its runs, timed or not, include those on the perfect crystal, but not any shared ones behind its elements' energies and its competing phases."]}}